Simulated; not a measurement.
{"formula": "Fe2ScTiO6", "space_group": "R3", "property": "electronic permittivity and Born charges", "method": {"name": "HSE06 perturbation theory, with the ions held, on the structure from r²SCAN+U (U = 2.5 eV on Fe and 1.4 eV on Ti), in its magnetic order", "program": "dft", "known_error": "In our tests of HSE06 on 15 magnetic insulators, beside four in which it gave no value or didn't finish, the electronic permittivity was typically 6% from the measured one, and no crystal's mean error was much over 10%, except in two compounds of Eu, whose values were 20 and 51% too high."}, "notes": ["The indices and the reflectance, at normal incidence, hold well below the gap and above the vibrations, and the polarisability is by Clausius and Mossotti's relation. A single permittivity is a mean over directions, and the single index and the reflectance follow from the mean electronic permittivity. The principal indices are listed lowest first, and the birefringence is their spread.", "Tensors have x along a and y in the plane of a and b, and a Born tensor is that of the atom at its site's listed position, with a row for each direction of the field. An element's sites are numbered in the structure's order.", "The structure's stability wasn't tested in HSE06.", "The remaining notes are on the crystal's structure and ground state.", "In our tests on oxides, the gap in r²SCAN with a U missed measured ones by 0.5 eV on average, and was about as often too wide as too narrow.", "r²SCAN+U can choose the wrong magnetic order, or give one to a crystal that really has none."], "caution": "Some of these results are doubtful; see the notes after them.", "values": {"electronic_permittivity": 5.43, "refractive_index": 2.33, "principal_refractive_indices": [2.291, 2.35, 2.35], "birefringence": 0.059, "reflectance_below_the_gap": 0.16, "electronic_polarisability_Å3_per_formula_unit": 15.3, "electronic_permittivity_tensor": [[5.52, 0, 0], [0, 5.52, 0], [0, 0, 5.25]], "born_charges_e": [{"site": "Fe1", "mean": 3.88, "tensor": [[3.82, 0.25, 0], [-0.25, 3.82, 0], [0, 0, 4.0]]}, {"site": "Fe2", "mean": 2.3, "tensor": [[2.57, 0.49, 0], [-0.49, 2.57, 0], [0, 0, 1.77]]}, {"site": "Sc", "mean": 4.22, "tensor": [[4.42, -0.22, 0], [0.22, 4.42, 0], [0, 0, 3.81]]}, {"site": "Ti", "mean": 5.89, "tensor": [[6.06, -0.63, 0], [0.63, 6.06, 0], [0, 0, 5.55]]}, {"site": "O1", "mean": -2.67, "tensor": [[-2.63, 0.85, 0.65], [0.51, -2.94, -0.82], [1.03, -0.88, -2.44]]}, {"site": "O2", "mean": -2.76, "tensor": [[-3.3, 0.07, -0.04], [0.33, -2.38, 0.77], [-0.33, 0.62, -2.6]]}]}, "structure": {"cell": {"a": 5.182, "c": 13.82}, "sites": [["Fe", "3a", 0, 0, 0], ["Fe", "3a", 0, 0, 0.4952], ["Sc", "3a", 0, 0, 0.706], ["Ti", "3a", 0, 0, 0.2069], ["O", "9b", 0.0146, 0.3362, 0.2697], ["O", "9b", 0.0487, 0.6751, 0.7713]], "relaxed_in": "r²SCAN+U (U = 2.5 eV on Fe and 1.4 eV on Ti)", "starting_structure": "a calculated one from the Alexandria database"}, "ground_state": {"method": "r²SCAN+U", "program": "dft", "energy_above_hull_meV_per_atom": 41, "magnetic_order": "ferrimagnetic"}, "notes_on_the_results": {"notes": ["Where the gap without exact exchange is narrow or closed, as it is here, HSE06's electronic permittivity can be far off."]}, "run_times": {"this_property": ["HSE06 single point (10 atoms, 50 k-points, spin-polarised): 43 s on 16 vCPUs (Intel Xeon).", "HSE06 DFPT permittivity and Born charges with their ground state (10 atoms, 50 k-points, further k-points of its own for the field's response, spin-polarised): 4.3 min on 16 vCPUs (Intel Xeon).", "Together these used 80 vCPU-minutes."]}}